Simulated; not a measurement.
{"formula": "Pd15AgBi4", "space_group": "P4/mmm", "property": "orbital make-up of the electronic states", "method": {"name": "r²SCAN, with Löwdin's projections of the states", "program": "our DFT code", "known_error": "In our tests on 61 crystals, our DFT code and VASP agreed within 0.05 eV on a centre and 1 point on a share nine times in ten, but another choice of orbitals often changes a share by 10 to 60% of itself, and typically moves a centre by 0.1 eV, or by 0.3 for an early metal's d and 0.7 for a metal's p."}, "notes": ["Our DFT code projects the states on free atoms' orbitals, made orthogonal by Löwdin's method, and our own script averages over energy, so counts and shares are approximate.", "A shell's centre is the mean energy of the middle 80% of its filled states, over all its element's atoms, and its marks are the means around their 10% and 90% points. Its count includes its share of the bonds, so a formally empty shell has one too.", "Energies are from the Fermi level, and states are counted down to −12 eV, or −17 for Bi 6s and Bi 6p. A shell may have gaps between its marks, so its centre is a mean and needn't be a level. Weight in a distant band can pull a mark far out, and the centre too.", "Densities of states are of both spins, and are converged to about 5%, except beside narrow peaks and in dips. Those at the Fermi level are averaged over about 0.1 eV, so beside a steep edge they take in its tail.", "The rest of the states lies in shells that aren't named, such as most elements' outer s, or in no orbital, as between the atoms. Most metals' empty p shells aren't projected on, so their neighbours' counts and shares take in part of that weight.", "These states are calculated without spin–orbit coupling, which would split Bi 6p."], "values": {"filled_shells": {"Pd 4d": {"electrons_per_atom": 9.4, "centre_eV": -2.73, "lower_mark_eV": -4.7, "upper_mark_eV": -1.0}, "Ag 4d": {"electrons_per_atom": 9.8, "centre_eV": -4.21, "lower_mark_eV": -5.2, "upper_mark_eV": -2.0}, "Bi 6s": {"electrons_per_atom": 1.7, "centre_eV": -11.46, "lower_mark_eV": -12.7, "upper_mark_eV": -2.8}, "Bi 6p": {"electrons_per_atom": 2.9, "centre_eV": -4.7, "lower_mark_eV": -6.2, "upper_mark_eV": -1.5}}, "states_at_the_fermi_level_per_eV_per_atom": 0.31, "mean_states_per_eV_per_atom_in_ranges_from_the_fermi_level": {"−1.5 to 0 eV": 0.96, "−0.3 to 0 eV": 0.43, "0 to 0.3 eV": 0.49, "0 to 1.5 eV": 0.42}, "shares_at_the_fermi_level_percent": {"Pd 4d": 58, "Bi 6p": 26, "Bi 6s": 2, "Ag 4d": 1, "the rest": 14}, "states_at_the_fermi_level_per_eV_per_atom_of_its_element": {"Pd 4d": 0.24, "Ag 4d": 0.048, "Bi 6s": 0.028, "Bi 6p": 0.39}}, "structure": {"cell": {"a": 4.081, "c": 20.281}, "sites": [["Pd", "1a", 0, 0, 0], ["Pd", "2e", 0, 0.5, 0.5], ["Pd", "2g", 0, 0, 0.2017], ["Pd", "2g", 0, 0, 0.4005], ["Pd", "4i", 0, 0.5, 0.0953], ["Pd", "4i", 0, 0.5, 0.2985], ["Ag", "1c", 0.5, 0.5, 0], ["Bi", "2h", 0.5, 0.5, 0.1879], ["Bi", "2h", 0.5, 0.5, 0.3967]], "relaxed_in": "r²SCAN", "starting_structure": "a calculated one from the Alexandria database"}, "ground_state": {"method": "r²SCAN", "program": "our DFT code", "energy_above_hull_meV_per_atom": 6, "magnetic_order": "none"}, "notes_on_the_results": {"notes": ["Within 1.5 eV of the Fermi level the density of states, per eV and atom and averaged over about 0.1 eV, is highest (1.91) at the lower end of that range. Within 1.5 eV of the Fermi level it is lowest (0.29) at −0.05 eV."]}, "run_times": {"this_property": ["Our DFT code, r²SCAN single point with density of states (20 atoms, 243 k-points, 1,024-point k-mesh for the density of states): 38 s on 16 vCPUs (AMD EPYC)."]}}